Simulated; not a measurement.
{"what": "Modifying a surface, as before an etch: added Cl, on bare Ti(0001)", "coverage": "6 Cl atoms in the cell, which is 6.7 per nm², or 1/2 for each (1×1) cell of the unreconstructed face", "series": "The coverage changes, through 1, 3, 4, 6, 9, 12 and 18 in the cell.", "method": "Plane-wave PAW DFT in our DFT code, with a smooth cutoff centred on 570 eV, a shifted 4×4 mesh, a dipole correction, and Gaussian smearing of 0.2 eV, extrapolated to zero. Slabs and gases were relaxed in r²SCAN+rVV10. RPBE and rev-vdW-DF2 are single points on the r²SCAN+rVV10 structures and lattice, and of those only rev-vdW-DF2 has dispersion. The cell keeps the untreated lattice, so a modified layer can be strained. Energies have no zero-point, thermal or spin–orbit terms, and none is a barrier. Each slab's energy had a search for lower electronic states, spin-polarised ones included. Each gas is the lowest of a few shapes, in each functional's own lowest spin, which needn't be the measured ground state.", "starting_surface": "Ti₆₀, over 89.1 Å². The slab was cut from the bulk crystal, with 5 atomic layers. The lowest 2 are held at the bulk's places.", "search": "Basin hopping with short anneals, on the learned potentials PET-MAD-XS and PET-MAD-S (1.6), which have no spin, tried 12,420 structures, with the added atoms on the surface, in its bonds and beneath it. The lowest structures at a lower coverage (repeated at other sites) were also tried here, first on a learned potential. The surface's own atoms could move, but none was added or lost. A structure didn't count if a molecule had come off, if two like added atoms had bonded, if one lay among the held atoms, or if it stood over 6 Å above the starting top. DFT calculated 16 of them and relaxed 7, with PET-MAD-S choosing the optimiser's steps. The lowest in this cell needn't be the real surface's form, nor one that it can reach.", "known_errors": "This kind's check against measurements passed for structures, and missed for energies and levels. In r²SCAN+rVV10, 25 bond lengths of adatoms on metals, Si and Ge were off by a mean 1.3% (0.03 Å), and the commonest site was right in all 30 layers, though for I on Ni(100) the lowest structure was a rebuilt one, and not the measured overlayer. It overbound H, O, Cl and I on metals by a mean 12% of the bond to the free atom (0.41 eV in 14 cases, against a mark of 8%), and by 28% in the four with a halogen. On those 14, rev-vdW-DF2 erred by 12% and RPBE by 5%. They take the lowest calculated coverage, which can be below the measured one. In r²SCAN+rVV10, eight changes of a work function, ionisation energy or electron affinity were off by a mean 38% (0.51 eV, against a mark of 25%), and 11 of 12 measured signs were right. The largest error was 87% (2.6 eV), for O on diamond, where the search found a rebuilt layer that the real surface needn't have. Against nine measured enthalpies of reactions among main-group gases, the bare electronic energies were off by a mean 2% (0.16 eV) in r²SCAN+rVV10, 8% in RPBE, 5% in rev-vdW-DF2 and 2% in HSE06. Against four of tungsten's fluorides, which also lack spin–orbit coupling, r²SCAN+rVV10 overbound by a mean 7% (0.9 eV). Removal energies haven't been checked against measurements, and aren't etch rates. They can jump by several eV between coverages, with how well the hole heals. Of about 1,600 whose remaining atoms another calculation also reached, a fifth were over 10% lower with the rest in its lowest known form. RPBE's removal energies can be far below the others'. In one test each on Si, TiN and HfO₂, relaxing the slabs in RPBE at its own volume raised them by 1, 5 and 19% (up to 0.65 eV), which closed under a fifth of that difference. A second search, twice as hard and from another seed, ended over 0.05 eV a cell above or below the first in 3 of 78 plain overlayers, and in 33 of 76 rebuilt layers. Those 33 differed by a median 3% of the mean reaction energy (0.04 eV), and four by over 10%. On the same structures and one k-point, VASP differed from our DFT code by a mean 0.7% in both 173 reaction energies (0.01 eV) and 100 removal energies (0.03 eV).", "doubts": ["Some of these results are doubtful; see the notes after them."], "lowest_structure_in_r²SCAN+rVV10": "The added atoms lie on the surface, and break none of its back bonds.", "reaction_energies_eV (negative is downhill)": [{"reaction": "1/2 Cl₂(g) → Cl(surface)", "mean_from_the_starting_surface": {"r²SCAN+rVV10": -3.91, "RPBE": -3.18, "rev-vdW-DF2": -3.69}, "methods_on_its_sign": "they agree", "mean_from_4_to_6_in_the_cell": {"r²SCAN+rVV10": -3.82, "RPBE": -3.04, "rev-vdW-DF2": -3.59}}, {"reaction": "Cl(g) → Cl(surface)", "mean_from_the_starting_surface": {"r²SCAN+rVV10": -5.22, "RPBE": -4.47, "rev-vdW-DF2": -5.1}, "methods_on_its_sign": "they agree"}, {"reaction": "HCl(g) → Cl(surface) + 1/2 H₂(g)", "mean_from_the_starting_surface": {"r²SCAN+rVV10": -2.95, "RPBE": -2.27, "rev-vdW-DF2": -2.83}, "methods_on_its_sign": "they agree"}], "taking_off_an_atom": {"about": "The energy to take one atom of the surface into the gas, alone or with ligands from within 5 Å. PET-MAD-S ranked up to 12 unlike atoms that have enough within that reach, mostly with only their own and the nearest others, and DFT relaxed what the easiest of those left behind. That had no further search, so each value is an upper bound on its reaction's energy in this cell. A lone atom was taken from a modified site. Bonds and moves are net changes, since a like atom can drop into the hole. Only these products were tried.", "from_this_surface": [{"leaves_as": "Ti(g)", "its_unpaired_electrons_in_r²SCAN+rVV10": 4, "energy_eV": {"r²SCAN+rVV10": 5.81, "RPBE": 5.31, "rev-vdW-DF2": 6.08}, "methods_on_the_sign": "they agree", "bonds_cut": {"Ti–Ti": 9, "Ti–Cl": 3}, "net_bonds_gained_by_the_rest": {"Ti–Cl": 2}, "atoms_tried": 6, "largest_move_of_the_rest_Å": 1.49, "doubts": ["Some of these results are doubtful; see the notes after them."], "notes_on_the_results": {"doubts": ["In r²SCAN+rVV10 the program warned of: unconfirmed state.", "In RPBE the program warned of: unconfirmed state.", "In rev-vdW-DF2 the program warned of: unconfirmed state."]}}, {"leaves_as": "TiCl₄(g)", "its_unpaired_electrons_in_r²SCAN+rVV10": 0, "energy_eV": {"r²SCAN+rVV10": 7.95, "RPBE": 5.33, "rev-vdW-DF2": 7.53}, "methods_on_the_sign": "they agree", "bonds_cut": {"Ti–Ti": 8, "Ti–Cl": 11}, "its_ligands": "It had 1 of its 4 ligands, and took 3 from other atoms.", "atoms_tried": 7, "largest_move_of_the_rest_Å": 0.36, "doubts": ["Some of these results are doubtful; see the notes after them."], "notes_on_the_results": {"doubts": ["In rev-vdW-DF2 the program warned of: unconfirmed state."]}}], "from_the_starting_surface": [{"leaves_as": "Ti(g)", "its_unpaired_electrons_in_r²SCAN+rVV10": 4, "energy_eV": {"r²SCAN+rVV10": 6.17, "RPBE": 5.7, "rev-vdW-DF2": 6.24}, "methods_on_the_sign": "they agree", "bonds_cut": {"Ti–Ti": 9}, "atoms_tried": 1, "largest_move_of_the_rest_Å": 0.1, "doubts": ["Some of these results are doubtful; see the notes after them."], "notes_on_the_results": {"doubts": ["It's magnetic in r²SCAN+rVV10 (41.6 μB over all atoms) but hardly or not at all in rev-vdW-DF2, so that may be r²SCAN's known excess of magnetism.", "In RPBE the program warned of: unconfirmed state.", "In rev-vdW-DF2 the program warned of: unconfirmed state."]}}]}, "the_modified_layer": {"about": "All in r²SCAN+rVV10, as means over each group. For the surface's own atoms, two numbers are the values before and after the modification. Bonds are judged by distance. A back bond joins two of the starting surface's atoms, other than H and terminal groups, and counts as broken once it's 25% longer or another atom has gone into it. ICOHP (more negative for a stronger covalent bond, and not a bond energy) and the bond order ICOBI come from our DFT code's own, still provisional projection, and compare only between bonds of the same elements. Bader's charges are left out where their basins are in doubt. Löwdin's depend on the projection, and show only trends.", "added_atoms": [{"atoms": "4 Cl, bonded to 3 Ti, in an fcc hollow", "height_over_those_Å": 1.77, "Bader_charge_e": -0.74, "Löwdin_charge_e": -0.31, "Cl–Ti": {"length_Å": 2.493, "range_Å": [2.44, 2.57], "ICOHP_eV": -2.08, "ICOBI": 0.31}}, {"atoms": "2 Cl, bonded to 3 Ti, in an hcp hollow", "height_over_those_Å": 1.85, "Bader_charge_e": -0.77, "Löwdin_charge_e": -0.31, "Cl–Ti": {"length_Å": 2.502, "range_Å": [2.48, 2.54], "ICOHP_eV": -2.05, "ICOBI": 0.31}}], "lowest_and_highest_added_atom_over_the_starting_top_Å": [1.76, 1.91], "mean_distance_to_the_nearest_like_added_atom_Å": {"Cl": 3.36}, "the_surface's_atoms": [{"atoms": "7 Ti, bonded to 1 Cl of the added atoms", "rise_Å": -0.08, "change_of_Löwdin_charge_e": 0.07, "size_of_the_Hirshfeld_moment_μB": [1.35, 0.74], "back_bonds_an_atom": {"before": 9.0, "kept": 9.0}, "kept_back_bonds": {"to": "Ti", "length_Å": [2.878, 2.863], "ICOHP_eV": [-1.28, -1.24], "ICOBI": [0.433, 0.406]}}, {"atoms": "4 Ti, bonded to 2 Cl of the added atoms", "rise_Å": 0.07, "change_of_Löwdin_charge_e": 0.16, "size_of_the_Hirshfeld_moment_μB": [1.35, 0.51], "back_bonds_an_atom": {"before": 9.0, "kept": 9.0}, "kept_back_bonds": {"to": "Ti", "length_Å": [2.878, 2.91], "ICOHP_eV": [-1.28, -1.14], "ICOBI": [0.433, 0.379]}}, {"atoms": "1 Ti, bonded to 3 Cl of the added atoms", "rise_Å": 0.22, "change_of_Löwdin_charge_e": 0.24, "size_of_the_Hirshfeld_moment_μB": [1.35, 0.64], "back_bonds_an_atom": {"before": 9.0, "kept": 9.0}, "kept_back_bonds": {"to": "Ti", "length_Å": [2.878, 2.968], "ICOHP_eV": [-1.28, -1.01], "ICOBI": [0.433, 0.342]}}], "broken_back_bonds_in_the_cell": 0, "the_cell's_net_and_summed_absolute_moments_μB": {"before": [30.19, 42.5], "after": [22.99, 31.7], "note": "20.5 of that last sum lies on the held atoms at the slab's back, and not in the modified layer."}}, "levels_eV": {"work_function_before_and_after": {"r²SCAN+rVV10": [4.11, 4.23], "RPBE": [4.09, 4.05], "rev-vdW-DF2": [4.6, 4.38]}, "its_change": {"r²SCAN+rVV10": 0.13, "RPBE": -0.05, "rev-vdW-DF2": -0.22}}, "other_structures": {"others_that_r²SCAN+rVV10_relaxed_to_within_0.01_to_0.2_eV_a_cell": 4, "some_with_other_sites_or_bonds (which needn't be the next lowest)": [{"r²SCAN+rVV10_energy_above_this_one_eV_a_cell": 0.72, "added_atoms": "6 Cl bonded to 3 Ti. Broken bonds of the surface's own: 20. New ones: 18."}]}, "structure": {"about": "Relaxed in r²SCAN+rVV10, in Cartesian Å, and without its 36 deepest atoms.", "cell": [[10.141, 0.0, 0.0], [-5.071, 8.783, 0.0], [0.0, 0.0, 29.0]], "added": ["Cl 7.47 4.16 13.16", "Cl -0.76 1.31 13.11", "Cl 4.05 4.39 13.11", "Cl -2.81 7.48 13.07", "Cl 0.28 5.70 13.07", "Cl 5.22 0.25 13.02"], "others": ["Ti -1.72 5.80 11.47", "Ti 3.35 0.06 11.33", "Ti 0.91 7.32 11.33", "Ti 5.85 4.28 11.32", "Ti 8.38 2.82 11.32", "Ti 3.48 8.72 11.23", "Ti 3.27 2.98 11.23", "Ti 3.48 5.90 11.22", "Ti 0.84 1.57 11.22", "Ti 5.85 7.30 11.12", "Ti 0.86 4.32 11.12", "Ti 5.95 1.52 11.07", "Ti -0.86 7.29 9.16", "Ti -3.35 5.82 9.10", "Ti -0.89 4.40 9.10", "Ti 1.71 5.87 9.05", "Ti 1.69 0.02 9.05", "Ti 9.28 1.49 9.05", "Ti 4.26 4.39 9.04", "Ti 4.19 1.46 9.03", "Ti 1.70 8.75 9.03", "Ti 6.79 2.97 8.92", "Ti 4.21 7.32 8.89", "Ti 1.70 2.92 8.89"]}, "notes_on_the_results": {"doubts": ["In rev-vdW-DF2 the program warned of: unconfirmed state.", "Of the starting surface: It's magnetic in r²SCAN+rVV10 (42.5 μB over all atoms) but hardly or not at all in rev-vdW-DF2, so that may be r²SCAN's known excess of magnetism.", "Of the starting surface: In RPBE the program warned of: unconfirmed state.", "Of the starting surface: In rev-vdW-DF2 the program warned of: unconfirmed state."]}, "run_times": ["r²SCAN+rVV10 relaxation of the starting surface in our DFT code, with other functionals' single points (60 atoms): 4,420 s on 32 vCPUs (AMD EPYC).", "r²SCAN+rVV10 relaxations of a gas in our DFT code, with other functionals' single points, 6 runs (1 to 5 atoms): 29 to 350 s each on 8 vCPUs (AMD EPYC).", "relaxations with the treatment undone, on the learned potential PET-MAD-S (1.6): 19 s on 32 vCPUs (AMD EPYC).", "r²SCAN+rVV10 relaxations of the surfaces that products leave behind, in our DFT code, with other functionals' single points, 2 runs (59 to 65 atoms): 4,651 to 12,358 s each on 32 vCPUs (AMD EPYC).", "basin hopping on the learned potentials PET-MAD-XS and PET-MAD-S (1.6), 2 runs (66 atoms): 1,002 to 1,064 s each on 16 vCPUs (AMD EPYC).", "r²SCAN+rVV10 relaxations of a coverage's candidates in our DFT code, with other functionals' single points (66 atoms): 14,566 s on 32 vCPUs (AMD EPYC).", "relaxations with a learned potential, and not DFT (66 atoms): 1 s on one shared H100."]}